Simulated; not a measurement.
{"formula": "SrAu2S2", "space_group": "I4_1/amd", "property": "relaxed structure and formation energy", "method": {"name": "r²SCAN+rVV10", "program": "our DFT code", "known_error": "On compounds with a large volume per atom in our tests, it missed measured formation enthalpies by 0.06 eV per atom and volumes by 1.7% on average. Its competing phases and elements may have used any of our builds. Put on one zero, their energies agreed within 0.13 meV per atom in nine of ten, but about one magnetic run in fifty ended in another state."}, "notes": ["A learned potential took the relaxation's first steps, and DFT finished it. No distortion of lower symmetry was looked for, except any that an order of spins or orbitals brings, so the crystal may be unstable against one.", "The values with spin–orbit coupling rest on a further run, with no atom moved. All the others leave it out. In our tests on six compounds, our DFT code and VASP differed by 0.01 eV per atom on average in the coupling's effect on the formation energy.", "The hull is built from a list of measured and predicted phases of these elements, in the same method. Most of those were relaxed by a learned potential and then loosely by DFT, which in a few left the potential's cell as it was.", "In our tests the cohesive energies of 22 transition metals missed by 0.4 eV per atom on average, and a compound carries its elements' errors in proportion.", "The formation energy is relative to fcc Sr (ferromagnetic in r²SCAN+rVV10, unlike the real metal; the moments lower that metal by about 8 meV per Sr atom), fcc Au and orthorhombic S₈.", "Our list of phases has no other structure of this formula, so none was compared.", "The gap in r²SCAN+rVV10 is typically 20 to 30% too narrow, by our tests.", "With spin–orbit coupling a gap in r²SCAN+rVV10 is usually too narrow, so it needn't be nearer the real one than the gap without."], "structure": {"origin_choice": 2, "cell": {"a": 6.139, "c": 12.59}, "sites": [["Sr", "4a", 0, 0.75, 0.125], ["Au", "8d", 0, 0, 0.5], ["S", "8e", 0, 0.25, 0.1123]], "relaxed_in": "r²SCAN+rVV10", "before_relaxation": {"source": "a calculated one, made by putting other elements into a structure from the Materials Project or the Crystallography Open Database and relaxing it with the learned potential PET-OMat", "space_group": "I4_1/amd", "origin_choice": 2, "cell": {"a": 6.307, "c": 12.597}, "sites": [["Sr", "4a", 0, 0.75, 0.125], ["Au", "8d", 0, 0, 0.5], ["S", "8e", 0, 0.25, 0.1145]]}}, "values": {"formation_energy_eV_per_atom": -1.025, "energy_above_hull_meV_per_atom": 6, "cohesive_energy_eV_per_atom": 4.17, "band_gap_eV": 1.8, "gap_is_direct": false, "least_direct_gap_eV": 1.97, "density_g_per_cm3": 7.64, "volume_Å3_per_atom": 23.72, "magnetic_order": "none", "formation_energy_with_spin_orbit_eV_per_atom": -1.009, "band_gap_with_spin_orbit_eV": 1.61, "least_direct_gap_with_spin_orbit_eV": 1.69, "dimensions_of_bonding": 3, "is_polar": false, "nearest_neighbours_Å": {"Au–S": 2.32, "Sr–S": 2.99}, "neighbours": {"Sr": "6 S (2 at 2.99 and 4 at 3.07 Å) [SrS₆ octahedron]", "Au": "2 S at 2.32 Å (180° apart)", "S": "2 Au at 2.32 Å (83° apart) and 3 Sr (1 at 2.99 and 2 at 3.07 Å)"}, "shortest_distances_of_other_pairs_Å": {"Au–Au": 3.07, "Sr–Au": 3.78}, "lowest_mixture_of_other_formulas": [{"formula": "AuS", "space_group": "C2/m", "share_of_atoms": 0.4, "formation_energy_eV_per_atom": -0.089, "structure_is_from": "our own calculations"}, {"formula": "SrS", "space_group": "Fm-3m", "share_of_atoms": 0.4, "formation_energy_eV_per_atom": -2.489, "structure_is_from": "the Materials Project"}, {"formula": "Au", "share_of_atoms": 0.2}], "energy_above_that_mixture_meV_per_atom": 6}, "notes_on_the_results": {"notes": ["Through its 6 S, Sr shares edges with 4 Sr, and corners with 4 Sr (Sr–S–Sr 174°). That count leaves out Au.", "The relaxed crystal is itself among the listed phases, one built by analogy with a form of BaAu₂S₂.", "No moments survive from a start with parallel spins.", "The band gap is indirect, from Γ to the zone-boundary point k = (0, 0, 1). The least direct gap lies at Γ. Here k is in the reciprocal axes of the conventional cell."]}, "run_times": {"relaxation_and_ground_state": ["The learned potential PET-MAD, first guess at the structure, which DFT may not use (10 atoms): 11 s on 4 vCPUs (AMD EPYC).", "Our DFT code, r²SCAN+rVV10 single point, 3 runs (10 atoms): from 9 s (32 k-points) to 17 s (144 k-points) on 4 vCPUs (AMD EPYC), summing to 40 s.", "Our DFT code, r²SCAN+rVV10 relaxation (10 atoms, 36 k-points, 6 steps): 21 s on 4 vCPUs (AMD EPYC).", "Our DFT code, r²SCAN+rVV10 single point with band energies, 2 runs (10 atoms, 36 k-points): 13 s (bands at 19 k-points) and 18 s (bands at 49 k-points) on 4 vCPUs (AMD EPYC).", "Our DFT code, r²SCAN+rVV10+SOC single point with band energies, 2 runs (10 atoms, 32 k-points): 9 s (bands at 9 k-points) and 10 s (with a search for the band edges over many further k-points) on 16 vCPUs (AMD EPYC).", "Together these used 12 vCPU-minutes."]}}